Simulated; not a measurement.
{"formula": "YHAt2", "space_group": "P6_3/mmc", "property": "relaxed structure and formation energy", "method": {"name": "r²SCAN+rVV10", "program": "our DFT code", "known_error": "On layered crystals in our tests, it missed measured formation enthalpies by 0.08 eV per atom and volumes by 1.9% on average."}, "notes": ["A learned potential took the relaxation's first steps, and DFT finished it. No distortion of lower symmetry was looked for, except any that an order of spins or orbitals brings, so the crystal may be unstable against one.", "The values with spin–orbit coupling rest on a further run, with no atom moved. All the others leave it out. In our tests on six compounds, our DFT code and VASP differed by 0.01 eV per atom on average in the coupling's effect on the formation energy.", "The hull is built from a list of measured and predicted phases of these elements, in the same method. Most of those were relaxed by a learned potential and then loosely by DFT, which in a few left the potential's cell as it was.", "The formation energy leaves out zero-point energy, which matters with so much hydrogen.", "Our list of phases has no other structure of this formula, so none was compared.", "Nearly all the compounds of At from which the hull is built are copies of like elements' compounds, so a missing competing phase is likelier than usual.", "Spin–orbit coupling, left out unless a result names it, is strong in At. In our r²SCAN tests it raised four astatides' formation energies by 0.2 eV per At atom, lowered KAtF₄'s by as much, and narrowed the astatides' gaps by up to 0.9 eV.", "Astatine has no stable isotope, so this crystal is radioactive.", "The gap in r²SCAN+rVV10 is typically 20 to 30% too narrow, by our tests.", "With spin–orbit coupling a gap in r²SCAN+rVV10 is usually too narrow, so it needn't be nearer the real one than the gap without."], "values": {"formation_energy_eV_per_atom": -1.183, "energy_above_hull_meV_per_atom": 0, "band_gap_eV": 2.75, "gap_is_direct": false, "least_direct_gap_eV": 3.11, "density_g_per_cm3": 7.47, "volume_Å3_per_atom": 28.33, "magnetic_order": "none", "formation_energy_with_spin_orbit_eV_per_atom": -1.078, "band_gap_with_spin_orbit_eV": 2.03, "least_direct_gap_with_spin_orbit_eV": 2.37, "dimensions_of_bonding": 2, "is_polar": false, "nearest_neighbours_Å": {"Y–H": 2.34, "Y–At": 3.21}, "neighbours": {"Y": "3 H at 2.34 Å and 6 At at 3.21 Å", "H": "3 Y at 2.34 Å", "At": "3 Y at 3.21 Å"}, "lowest_mixture_of_other_formulas": [{"formula": "YAt3", "space_group": "R-3", "share_of_atoms": 0.667, "formation_energy_eV_per_atom": -1.338, "structure_is_by_analogy": true}, {"formula": "YH3", "space_group": "P6_3cm", "share_of_atoms": 0.333, "formation_energy_eV_per_atom": -0.739, "structure_is_from": "the Materials Project"}], "energy_above_that_mixture_meV_per_atom": -45}, "structure": {"cell": {"a": 4.054, "c": 15.925}, "sites": [["Y", "2b", 0, 0, 0.25], ["H", "2c", "1/3", "2/3", 0.25], ["At", "4f", "1/3", "2/3", 0.6116]], "relaxed_in": "r²SCAN+rVV10", "before_relaxation": {"source": "a guess, made by putting other elements into another crystal's structure, with its cell estimated from like compounds, by learned potentials and a fit to DFT's volumes", "space_group": "P6_3/mmc", "cell": {"a": 4.069, "c": 16.327}, "sites": [["Y", "2b", 0, 0, 0.25], ["H", "2c", "1/3", "2/3", 0.25], ["At", "4f", "1/3", "2/3", 0.6112]]}}, "notes_on_the_results": {"notes": ["Through its 3 H, Y shares corners with 6 Y (Y–H–Y 120°). That count leaves out At.", "The strongest bonds, judged by their lengths, form layers, and the shortest contact between those is At–At at 4.26 Å.", "The formation energy is relative to hcp Y (ferromagnetic in r²SCAN+rVV10, unlike the real metal; the moments lower that metal by about 40 meV per Y atom), H₂ molecules and solid At₂ (a calculated form, as the solid has never been made).", "The relaxed crystal is itself among the listed phases, one built by analogy with a form of YHI₂.", "No moments survive from a start with parallel spins.", "The band gap is indirect, from a point near k = (0.03, 0.01, 0) to a point near k = (0.21, 0, 0). At their nearest, the two edges' k-points lie 0.30 Å⁻¹ apart. The least direct gap lies at Γ. Here k is in the reciprocal axes of the conventional cell."]}, "run_times": {"relaxation_and_ground_state": ["The learned potential PET-MAD, first guess at the structure, which DFT may not use (8 atoms): 10 s on 4 vCPUs (Intel Xeon).", "Our DFT code, r²SCAN+rVV10 single point, 2 runs (8 atoms): 15 s (50 k-points) and 43 s (72 k-points, spin-polarised) on 4 vCPUs (Intel Xeon).", "Our DFT code, r²SCAN+rVV10 relaxation (8 atoms, 72 k-points, 20 steps): 2.8 min on 4 vCPUs (Intel Xeon).", "Our DFT code, r²SCAN+rVV10 relaxation (8 atoms, 243 k-points, 6 steps): 30 s on 16 vCPUs (Intel Xeon).", "Our DFT code, r²SCAN+rVV10 single point with band energies, 3 runs (8 atoms, 72 k-points): from 16 s (bands at 14 k-points) to 28 s (bands at 47 k-points) on 4 vCPUs (Intel Xeon), summing to 65 s.", "Our DFT code, r²SCAN+rVV10+SOC single point with band energies, 2 runs (8 atoms, 50 k-points): 25 s (bands at 11 k-points) and 3.5 min (with a search for the band edges over many further k-points) on 16 vCPUs (Intel Xeon).", "Together these used 92 vCPU-minutes."]}}